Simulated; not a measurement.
{"material": "amorphous Si₄O₅N₂", "defect": "interstitial Ag", "method": "These results are calculated by density functional theory, in the hybrid HSE06 unless a key names another functional. The film is modelled by 6 periodic cells, with no surface, which were chosen from 32 for a low energy, a wide gap and few dangling bonds. First learned NEP potentials quenched them from the melt at about 4 K/ps and a chosen density, with springs against gas molecules, and the learned PET-MAD-S 1.6 annealed those. r²SCAN then aged each by keeping whichever of over 100 local disturbances lowered it, and r²SCAN+rVV10 relaxed it to zero stress. Plain r²SCAN then relaxed its atoms once more. Each site is a random hollow of a cell. The film only relaxes about the defect, and isn't melted or annealed with it, so an impurity that was there during growth may be bonded otherwise. The search can move the defect by a bond or more, and to another place at each charge. Our plane-wave PAW DFT code relaxed each charge at fixed volume and spin, first in r²SCAN (500 eV) from distorted starts and from the neighbouring charges' structures, and then in HSE06 (450 eV) from the best of those, at the k-point (¼, ¼, ¼), with Γ too for the band edges. Spin–orbit coupling and zero-point motion are left out. Charged cells have Kumagai and Oba's correction, and vertical levels that of Gake et al., both in our own code, with the film's dielectric constants from perturbation theory in r²SCAN, at Γ in one to three of its cells.", "known_error": "In our tests, mostly on vacancies, H and main-group guests in oxides and nitrides, a site's thermodynamic level in HSE06 moved by 0.05 eV in VASP at the same structures (root mean square), by 0.2 in a cell four times as large, and by 0.2 with 60% more starts, which moved a mean of six sites by 0.1. Most hardly moved, and a few by 1 eV or more. Those starts moved HSE06's vertical levels by 0.4 eV, and formation energies in both HSE06 and r²SCAN by 0.2, apart from two sites in Si₃N₄. Where we compared them, HSE06's gaps of such cells lay from about 1.5 eV under measured ones (SiO₂ and AlN) to about 1 over (Nb₂O₅), so whether a level near an edge is in a real film's gap isn't settled.", "check_against_measurements": "We found no measured level of an identified defect in an amorphous nitride. In HSE06, eleven vertical levels in amorphous oxides were 0.9 eV from measured absorption, photoemission and detrapping energies (root mean square), which misses our bar of 0.6, though an absorption also has the attraction that these leave out. The error in a change was 1.2 eV, against 2.1 for predicting none. HSE06's thermodynamic levels in two silicate glasses failed against redox potentials in melts: under 80% of pairs were in order, and changes were worse than predicting none. A melt compensates each charge and these cells don't, and the errors follow the defect's charge, by about 1 eV for each unit.", "warnings": ["Some of these results are doubtful; see the notes after them."], "definitions": "A level is the Fermi level at which two relaxed charges are equal in energy, whatever barrier lies between them. A vertical level keeps the atoms of its first charge, and has no attraction between electron and hole. Each method's edges are its own highest filled and lowest empty levels of the same cell with nothing added. They can be tail states, and they and the film's own traps can lie on the miscoordinated atoms that a fast quench leaves. U is the level at which a charge gains an electron less that at which it loses one. It is given only at sites where every carrier is on or beside the defect, and the spin on the Ag changes in both steps with no bond between anions made or broken, so its mean needn't be the difference of the mean levels. A carrier counts as spread if under about half of it lies in a sphere of 15 atoms' volume. So small a cell can't hold a shallow, hydrogen-like state. A state with no unpaired electron is spin-restricted. Each method has its own state of each charge, which is the lowest that it found, except that one with a spread carrier has to be 0.7 eV lower to count, and one with a carrier trapped elsewhere 0.5 eV. Charges that weren't tried can be lower, as the film itself can trap further carriers. A bond is any contact within 0.45 Å of the covalent radii's sum that no third atom bridges at over 80°. Formation energies have the Fermi level at the method's own valence edge, and exchange atoms with fcc Ag. They leave out what the glass itself gained, where undoing the defect shows a gain. If the Ag held all the change, its formal valence would be the charge.", "charges_tried": ["+2", "+1", "0", "−1"], "charges_left_out_as_too_large_for_the_cell": ["+3"], "sites": 6, "levels": [{"charges": "+2/+1", "above_valence_edge_in_hse06_ev": {"mean": -0.47, "standard_deviation": 0.19, "sites": 6}, "below_conduction_edge_in_hse06_ev": {"mean": 5.93, "standard_deviation": 0.3, "sites": 6}, "above_valence_edge_by_site_in_hse06_ev": [-0.37, -0.57, -0.77, -0.52, -0.34, -0.26], "above_valence_edge_where_all_carriers_are_on_or_beside_the_defect_in_hse06_ev": {"mean": -0.77, "sites": 1}, "above_valence_edge_in_r2scan_ev": {"mean": -0.93, "standard_deviation": 0.22, "sites": 6}, "notes_on_hse06": ["At all 6 sites it lies below the valence edge, so charge +2 is at best metastable.", "At 5 of the 6 sites a carrier lies mainly on the film's atoms beyond the defect's first neighbours at charge +2, in a trap that the film has anyway or that the defect made.", "At 1 of the 6 sites the spin changes on the atoms beside the Ag, and hardly on the Ag itself."]}, {"charges": "+1/0", "above_valence_edge_in_hse06_ev": {"mean": 3.49, "standard_deviation": 0.26, "sites": 6}, "below_conduction_edge_in_hse06_ev": {"mean": 1.97, "standard_deviation": 0.32, "sites": 6}, "above_valence_edge_by_site_in_hse06_ev": [3.66, 3.85, 3.24, 3.59, 3.21, 3.37], "above_valence_edge_in_r2scan_ev": {"mean": 2.79, "standard_deviation": 0.24, "sites": 6}}, {"charges": "0/−1", "above_valence_edge_in_hse06_ev": {"mean": 3.71, "standard_deviation": 0.83, "sites": 6}, "below_conduction_edge_in_hse06_ev": {"mean": 1.74, "standard_deviation": 0.56, "sites": 6}, "above_valence_edge_by_site_in_hse06_ev": [4.2, 3.57, 2.69, 3.85, 2.97, 4.99], "above_valence_edge_where_all_carriers_are_on_or_beside_the_defect_in_hse06_ev": {"mean": 3.92, "standard_deviation": 0.75, "sites": 5}, "above_valence_edge_in_r2scan_ev": {"mean": 2.96, "standard_deviation": 0.72, "sites": 6}, "notes_on_hse06": ["At 1 of the 6 sites a carrier lies mainly on the film's atoms beyond the defect's first neighbours at charge −1, in a trap that the film has anyway or that the defect made."]}, {"charges": "+1/−1", "above_valence_edge_in_hse06_ev": {"mean": 3.6, "standard_deviation": 0.48, "sites": 6}, "below_conduction_edge_in_hse06_ev": {"mean": 1.86, "standard_deviation": 0.23, "sites": 6}, "above_valence_edge_by_site_in_hse06_ev": [3.93, 3.71, 2.97, 3.72, 3.09, 4.18], "above_valence_edge_where_all_carriers_are_on_or_beside_the_defect_in_hse06_ev": {"mean": 3.73, "standard_deviation": 0.4, "sites": 5}, "above_valence_edge_in_r2scan_ev": {"mean": 2.87, "standard_deviation": 0.43, "sites": 6}, "notes_on_hse06": ["At 1 of the 6 sites a carrier lies mainly on the film's atoms beyond the defect's first neighbours at charge −1, in a trap that the film has anyway or that the defect made."]}], "vertical_levels": [{"from_charge": "+2", "to_charge": "+1", "above_valence_edge_in_hse06_ev": {"mean": 0.28, "sites": 1}, "below_conduction_edge_in_hse06_ev": {"mean": 4.78, "sites": 1}, "above_valence_edge_by_site_in_hse06_ev": [null, null, 0.28, null, null, null], "notes_on_hse06": ["At 5 of the 6 sites there is no value, as a carrier lay away from the defect, the orbital nearest the gap wasn't the defect's, the changed state wasn't found on it, or a calculation failed. The mean leaves such sites out."]}, {"from_charge": "+1", "to_charge": "+2", "above_valence_edge_in_hse06_ev": {"mean": -1.81, "sites": 1}, "below_conduction_edge_in_hse06_ev": {"mean": 6.87, "sites": 1}, "above_valence_edge_by_site_in_hse06_ev": [null, null, -1.81, null, null, null], "notes_on_hse06": ["At 5 of the 6 sites there is no value, as a carrier lay away from the defect, the orbital nearest the gap wasn't the defect's, the changed state wasn't found on it, or a calculation failed. The mean leaves such sites out.", "At 1 of the 6 sites it lies within the valence band."]}, {"from_charge": "+1", "to_charge": "0", "above_valence_edge_in_hse06_ev": {"mean": 4.58, "standard_deviation": 0.26, "sites": 6}, "below_conduction_edge_in_hse06_ev": {"mean": 0.87, "standard_deviation": 0.17, "sites": 6}, "above_valence_edge_by_site_in_hse06_ev": [4.95, 4.71, 4.34, 4.62, 4.22, 4.64]}, {"from_charge": "0", "to_charge": "+1", "above_valence_edge_in_hse06_ev": {"mean": 2.1, "standard_deviation": 0.4, "sites": 6}, "below_conduction_edge_in_hse06_ev": {"mean": 3.36, "standard_deviation": 0.4, "sites": 6}, "above_valence_edge_by_site_in_hse06_ev": [2.22, 2.62, 1.4, 2.11, 2.06, 2.18]}, {"from_charge": "0", "to_charge": "−1", "above_valence_edge_in_hse06_ev": {"mean": 5.28, "standard_deviation": 0.35, "sites": 6}, "below_conduction_edge_in_hse06_ev": {"mean": 0.17, "standard_deviation": 0.19, "sites": 6}, "above_valence_edge_by_site_in_hse06_ev": [5.66, 5.47, 4.84, 5.18, 4.95, 5.6], "notes_on_hse06": ["At 1 of the 6 sites it lies within the conduction band."]}, {"from_charge": "−1", "to_charge": "0", "above_valence_edge_in_hse06_ev": {"mean": 2.13, "standard_deviation": 1.09, "sites": 4}, "below_conduction_edge_in_hse06_ev": {"mean": 3.29, "standard_deviation": 0.82, "sites": 4}, "above_valence_edge_by_site_in_hse06_ev": [null, 1.63, null, 2.59, 0.91, 3.41], "notes_on_hse06": ["At 2 of the 6 sites there is no value, as a carrier lay away from the defect, the orbital nearest the gap wasn't the defect's, the changed state wasn't found on it, or a calculation failed. The mean leaves such sites out."]}], "u_by_charge_in_hse06_ev": {"0": {"mean": 0.38, "standard_deviation": 0.77, "sites": 5}}, "states_in_hse06": [{"charge": "+2", "sites_by_where_its_carriers_lie": {"some trapped elsewhere in the film": 5, "on or beside the defect": 1}, "sites_where_it_is_the_lowest_of_the_charges_tried_somewhere_in_the_gap": 0, "sites_by_unpaired_electrons": {"1": 6}, "sites_by_element_with_most_spin": {"N": 6}, "the_guests_spin_and_bonds_are_of": "the 1 of these sites with no carrier elsewhere", "spin_on_the_added_Ag_where_the_state_has_unpaired_electrons": {"mean": 0.01, "sites": 1}, "bonds_of_the_added_Ag": {"O": {"mean_number": 1.0, "mean_length_angstrom": 2.38}, "N": {"mean_number": 1.0, "mean_length_angstrom": 2.46}}, "formation_energy_in_r2scan_ev": {"mean": 0.87, "standard_deviation": 0.42, "sites": 6}}, {"charge": "+1", "sites_by_where_its_carriers_lie": {"on or beside the defect": 6}, "sites_where_it_is_the_lowest_of_the_charges_tried_somewhere_in_the_gap": 6, "sites_by_unpaired_electrons": {"0": 6}, "bonds_of_the_added_Ag": {"O": {"mean_number": 1.5, "mean_length_angstrom": 2.46}, "N": {"mean_number": 0.7, "mean_length_angstrom": 2.41}}, "formation_energy_in_r2scan_ev": {"mean": -0.06, "standard_deviation": 0.29, "sites": 6}}, {"charge": "0", "sites_by_where_its_carriers_lie": {"on or beside the defect": 6}, "sites_where_it_is_the_lowest_of_the_charges_tried_somewhere_in_the_gap": 3, "sites_by_unpaired_electrons": {"1": 6}, "sites_by_element_with_most_spin": {"Ag": 6}, "spin_on_the_added_Ag_where_the_state_has_unpaired_electrons": {"mean": 0.61, "standard_deviation": 0.09, "sites": 6}, "bonds_of_the_added_Ag": {"Si": {"mean_number": 0.3, "mean_length_angstrom": 2.85}, "N": {"mean_number": 0.2, "mean_length_angstrom": 2.45}}, "formation_energy_in_r2scan_ev": {"mean": 2.73, "standard_deviation": 0.19, "sites": 6}}, {"charge": "−1", "sites_by_where_its_carriers_lie": {"on or beside the defect": 5, "some trapped elsewhere in the film": 1}, "sites_where_it_is_the_lowest_of_the_charges_tried_somewhere_in_the_gap": 6, "sites_by_unpaired_electrons": {"0": 6}, "the_guests_spin_and_bonds_are_of": "the 5 of these sites with no carrier elsewhere", "bonds_of_the_added_Ag": {"Si": {"mean_number": 1.0, "mean_length_angstrom": 2.45}, "O": {"mean_number": 0.4, "mean_length_angstrom": 2.34}}, "formation_energy_in_r2scan_ev": {"mean": 5.69, "standard_deviation": 0.66, "sites": 6}}], "film": {"cells": 6, "atoms_in_a_cell": {"N": 20, "O": 50, "Si": 40}, "atoms_of_all_its_cells_by_number_of_bonds_in_r2scan": {"N": {"2": 3, "3": 117}, "O": {"2": 298, "3": 2}, "Si": {"3": 1, "4": 239}}, "density_in_r2scan_rvv10_g_per_cm3": 2.5, "static_dielectric_constant_in_r2scan": 4.69, "electronic_dielectric_constant_in_r2scan": 2.55, "gap_in_hse06_ev": 5.45, "gap_in_r2scan_ev": 4.48, "cells_found_to_trap_one_hole_stably_with_nothing_added_in_hse06": "6 of 6", "level_of_that_hole_above_valence_edge_in_hse06_ev": {"mean": 0.21, "standard_deviation": 0.18, "sites": 6}, "cells_found_to_trap_one_electron_stably_with_nothing_added_in_hse06": "6 of 6", "level_of_that_electron_above_valence_edge_in_hse06_ev": {"mean": 4.62, "standard_deviation": 0.86, "sites": 6}}, "notes_on_the_results": {"warnings": ["HSE06 often shares a hole between two O in silica, as at five of our six sites of Al there, where spin resonance finds it on one."]}, "run_times": ["a batch of r²SCAN relaxations in our DFT code, 124 runs (110 to 111 atoms): 12 to 734 s each on 16 vCPUs (AMD EPYC, Intel Xeon).", "a batch of r²SCAN single points in our DFT code, 6 runs (110 atoms): 8 to 16 s each on 16 vCPUs (AMD EPYC).", "a batch of HSE06 relaxations in our DFT code, 50 runs (110 to 111 atoms): 45 to 961 s each on 16 vCPUs (AMD EPYC).", "a batch of HSE06 single points in our DFT code, 12 runs (110 to 111 atoms): 26 to 680 s each on 16 vCPUs (AMD EPYC)."]}